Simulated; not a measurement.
{"formula": "LaAu3(CN)6·3H2O", "space_group": "P6_3/mcm", "property": "Mössbauer parameters", "of": {"nucleus": "197Au"}, "method": {"name": "r²SCAN+rVV10", "program": "dft", "known_error": "Those of linear gold(I) were 11 to 38% too small, and those of square-planar gold(III) up to 1.9 mm/s off, most of all where the measured one is near zero."}, "notes": ["Spin–orbit coupling is left out, which can move the gradients at and beside Au. In our tests it moved some heavy elements' by next to nothing, and Bi's in Bi₂Se₃ by over half.", "The line was fitted to shifts from −1.47 to +2.45 mm/s, so one outside that range may be further off.", "The remaining notes are on the crystal's structure and ground state.", "In our tests on compounds of Rh, Ir, Pd, Pt or Au with oxygen or a halogen, the gap in r²SCAN+rVV10 was typically 30 to 50% narrower than HSE06's, which may itself be too wide.", "With spin–orbit coupling a gap in r²SCAN+rVV10 is usually too narrow, so it needn't be nearer the real one than the gap without."], "caution": "The crystal's structure or ground state is in some doubt; see the notes after the results.", "values": {"sites": {"Au": {"isomer_shift_mm_per_s": null, "quadrupole_splitting_mm_per_s": -8.71, "Vzz_1e21_V_per_m2": -81.8, "asymmetry": 0.14, "Vzz_axis": "towards a neighbouring C"}}}, "structure": {"cell": {"a": 6.427, "c": 19.101}, "sites": [["La", "2a", 0, 0, 0.25], ["Au", "6f", 0.5, 0, 0], ["C", "12k", 0.3629, 0, 0.0927], ["O", "6g", 0.6132, 0, 0.25], ["N", "12k", 0.2809, 0, 0.1469], ["H", "12k", 0.4774, 0, 0.7092]], "relaxed_in": "r²SCAN+rVV10", "starting_structure": "a measured one from the Crystallography Open Database"}, "ground_state": {"method": "r²SCAN+rVV10", "program": "dft", "energy_above_hull_meV_per_atom": 268, "magnetic_order": "none"}, "notes_on_the_results": {"notes": ["The parameters are for atoms at rest. Velocities are for the γ ray of 77.3 keV. The splitting has the sign of eQVzz, for the ground level's tabulated quadrupole moment Q of +547 mb (Stone, IAEA, INDC(NDS)-0833, 2021).", "At Au the isomer shift comes out as +3.83 mm/s.", "By Löwdin's projections in the DFT code, Au's d orbitals hold 9.48 electrons, and dxy + dx²−y² − (dxz + dyz)/2 − dz² is +0.38, with z along the axis of Vzz. These counts move charge from anions to cations, so they compare only between sites with like neighbours, and to about 0.03 electron. A positive imbalance makes Vzz more positive, but uneven p orbitals, which aren't counted, often outweigh it.", "The isomer shift is against a source in Pt, from the density at the nucleus by a straight line that is fitted to the measured shifts of 12 sites. It misses those by nearly a fifth of their range, so the shift isn't given as a value.", "The remaining notes are on the crystal's structure and ground state.", "Its volume ends 5% smaller than in the measured structure from which it began.", "The ground state's band edges weren't searched for again with spin–orbit coupling, so its gap with that may be too wide."]}, "run_times": {"this_property": ["r²SCAN+rVV10 single point with electric field gradients (50 atoms, 72 k-points): 63 s on 4 vCPUs (Intel Xeon).", "r²SCAN+rVV10 single point (50 atoms, 72 k-points): 24 s on 16 vCPUs (AMD EPYC).", "Together these used 11 vCPU-minutes."]}}